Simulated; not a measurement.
{"formula": "Ca4Mg3Zn", "space_group": "P4/mmm", "property": "orbital make-up of the electronic states", "method": {"name": "r²SCAN, with Löwdin's projections of the states", "program": "our DFT code", "known_error": "In our tests on 61 crystals, our DFT code and VASP agreed within 0.05 eV on a centre and 1 point on a share nine times in ten, but another choice of orbitals often changes a share by 10 to 60% of itself, and typically moves a centre by 0.1 eV, or by 0.3 for an early metal's d and 0.7 for a metal's p."}, "notes": ["Our DFT code projects the states on free atoms' orbitals, made orthogonal by Löwdin's method, and our own script averages over energy, so counts and shares are approximate.", "A shell's centre is the mean energy of the middle 80% of its filled states, over all its element's atoms, and its marks are the means around their 10% and 90% points. Its count includes its share of the bonds, so a formally empty shell has one too.", "In our tests against measurement (in arXiv:1505.05245 and arXiv:2007.11150), r²SCAN put the d states of Zn and Cd 1.6 to 3.2 eV too high.", "Energies are from the Fermi level, and states are counted down to −17 eV. A shell may have gaps between its marks, so its centre is a mean and needn't be a level. Weight in a distant band can pull a mark far out, and the centre too.", "Densities of states are of both spins, and are converged to about 5%, except beside narrow peaks and in dips. Those at the Fermi level are averaged over about 0.1 eV, so beside a steep edge they take in its tail.", "The empty d shell of Ca is projected on for the shares, and not for the counts.", "The d shell of Ca is wide enough to take in part of the neighbours' states, so its weight at the Fermi level can be too high."], "caution": "Some of these results are doubtful; see the notes after them.", "values": {"filled_shells": {"Zn 3d": {"electrons_per_atom": 10.0, "centre_eV": -7.12, "lower_mark_eV": -7.2, "upper_mark_eV": -7.1}}, "states_at_the_fermi_level_per_eV_per_atom": 0.73, "mean_states_per_eV_per_atom_in_ranges_from_the_fermi_level": {"−1.5 to 0 eV": 0.6, "−0.3 to 0 eV": 0.82, "0 to 0.3 eV": 0.7, "0 to 1.5 eV": 0.61}, "shares_at_the_fermi_level_percent": {"Ca 3d": 53, "the rest": 47}, "states_at_the_fermi_level_per_eV_per_atom_of_its_element": {"Ca 3d": 0.77, "Zn 3d": 0.005}}, "structure": {"cell": {"a": 3.817, "c": 16.18}, "sites": [["Ca", "2g", 0, 0, 0.1303], ["Ca", "2g", 0, 0, 0.3923], ["Mg", "1c", 0.5, 0.5, 0], ["Mg", "2h", 0.5, 0.5, 0.2601], ["Zn", "1d", 0.5, 0.5, 0.5]], "relaxed_in": "r²SCAN", "starting_structure": "a calculated one from the Alexandria database"}, "ground_state": {"method": "r²SCAN", "program": "our DFT code", "energy_above_hull_meV_per_atom": 26, "magnetic_order": "none"}, "notes_on_the_results": {"notes": ["Within 1.5 eV of the Fermi level the density of states, per eV and atom and averaged over about 0.1 eV, is highest (0.86) at −0.25 eV. Within 1.5 eV of the Fermi level it is lowest (0.37) at the lower end of that range.", "The rest of the states lies in shells that aren't named, such as most elements' outer s, or in no orbital, as between the atoms. At the Fermi level it is so large that the named shells are a poor description. Most metals' empty p shells aren't projected on, so their neighbours' counts and shares take in part of that weight."]}, "run_times": {"this_property": ["Our DFT code, r²SCAN single point with density of states, 2 runs (8 atoms, 243 k-points, 1,156-point k-mesh for the density of states): 12 to 13 s each on 16 vCPUs (AMD EPYC).", "Of these, the runs added for the analysis of the shells (methods run: r²SCAN) used 3.2 vCPU-minutes.", "Of these, the runs added for the analysis of the Fermi level (methods run: r²SCAN) used 3.5 vCPU-minutes.", "A calculation may also rest on runs that weren't added for it."]}}